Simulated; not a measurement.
{"formula": "MgMoO4", "space_group": "P2/c", "property": "vacancy", "of": {"defect": "Mg vacancy", "charge": 0}, "method": {"name": "r²SCAN supercell, relaxed in a fixed cell", "program": "dft", "known_error": "In 25 pure metals the vacancy's energy was 0.3 eV from the measured one on average and up to 1.1 eV off, and five vacancies other than O's in compounds with a gap were 0.2 to 1.1 eV too low; no alloy or metallic compound was checked, and of magnetic compounds only two oxides, whose O vacancies were 0.3 and 0.9 eV too high."}, "notes": ["It is in a supercell of 96 atoms that repeats every 11.0 Å.", "In the compound the chemical potential of Mg is at most its element's, and wherever it is lower, the vacancy costs less by as much.", "Only the neutral defect was calculated, though in a crystal with a gap a charged one may cost less.", "The remaining notes are on the crystal's structure and ground state.", "The gap in r²SCAN is typically 20 to 30% too narrow, by our tests."], "caution": "Some of these results are doubtful; see the notes after them.", "values": {"formation_energy_with_its_atom_put_in_its_element_eV": 9.6, "element_as": "hcp Mg (space group P6_3/mmc)", "change_of_net_moment_muB": 0.0}, "structure": {"cell": {"a": 4.691, "b": 5.701, "c": 4.884, "beta": 89.98}, "sites": [["Mg", "2e", 0, 0.177, 0.25], ["Mo", "2f", 0.5, 0.6895, 0.25], ["O", "4g", 0.2438, 0.1217, 0.5975], ["O", "4g", 0.2836, 0.3931, 0.0591]], "relaxed_in": "r²SCAN", "starting_structure": "a calculated one from the Materials Cloud three-dimensional crystals database, as copied in the data set Massive Atomic Diversity"}, "ground_state": {"method": "r²SCAN", "program": "dft", "energy_above_hull_meV_per_atom": 6, "magnetic_order": "none"}, "notes_on_the_results": {"notes": ["With no atom moved, it would take 10.86 eV in a run without spin, and perhaps far less with spin.", "Relaxing moves the nearest atoms: 6 O by between 0.04 Å inwards and 0.15 Å outwards. That counts only the distance from the site, and the whole move is up to 0.72 Å. The distances that shorten by 0.4 Å or more, to under 3.6 Å, are 1 O–O from 2.73 to 1.42 Å, 2 Mg–O from 3.40 to 2.89 Å, 2 Mo–O from 3.73 to 3.13 Å and 2 O–O from 4.07 to 3.42 Å.", "The crystal's gap in r²SCAN is 2.91 eV, and the vacancy leaves 2.0 empty states in it, about 2.5 eV above the valence band. Further empty levels lie down to about 0.2 eV under the conduction band, and its filled levels lie up to about 0.2 eV above the valence band.", "A learned potential (PET-OMat) gave DFT its first guess, and found no other low minimum by pushing the atoms around this vacancy. Four further starting structures for DFT had a new bond between two of the vacancy's anions. One of those gave the lowest form. Also relaxed: the same site from its first guess, 0.07 eV higher (its largest move is Mo's 0.22 Å); the same site from a starting structure with bonded anions, 0.54 eV higher (its largest move is O's 1.26 Å, its shortest new contact is O–O at 1.41 Å and its highest filled level lies about 0.6 eV above the valence band); the same site from a starting structure with bonded anions, 0.56 eV higher (its largest move is O's 1.07 Å and its shortest new contact is O–O at 1.41 Å); the same site from a starting structure with bonded anions, 1.47 eV higher.", "The remaining notes are on the crystal's structure and ground state.", "The crystal lies 6 meV per atom above another structure of this formula, a measured one (COD 2300504) in space group C2/m."]}, "run_times": {"this_property": ["The learned potential PET-OMat, relaxations of a supercell with a vacancy (95 atoms, 1 defect position): 2.1 min on 16 vCPUs (AMD EPYC).", "r²SCAN relaxation in a fixed cell, 7 runs (9 k-points): from 36 s (96 atoms, 6 steps) to 2.9 min (95 atoms, spin-polarised, 12 steps) on 16 vCPUs (AMD EPYC), summing to 9.2 min.", "r²SCAN single point, 16 runs (95 atoms): from 28 s (9 k-points) to 73 s (16 k-points, spin-polarised) on 16 vCPUs (AMD EPYC), summing to 14 min.", "r²SCAN single point, 2 runs (12 atoms): 7 s (72 k-points) and 8 s (128 k-points) on 4 vCPUs (AMD EPYC).", "Together these used 6.7 vCPU-hours.", "Its runs, timed or not, include those on the perfect crystal, but not any shared ones behind its element's energy."]}}